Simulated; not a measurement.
{"formula": "SrAuTeO6", "space_group": "C2", "property": "band gap and magnetic moments under pressure", "method": {"name": "r²SCAN, from cells of slightly less and more volume with the shape and atoms relaxed, at 0 K", "program": "dft", "known_error": "In our tests of r²SCAN on nine mostly stiff crystals without moments, the gap's dE/d ln V was on average 1.0 eV from the measured one and its dE/dP 7 meV per GPa, though a soft crystal's error per GPa can be many times that, and those tests say nothing of a magnet's slopes."}, "notes": ["The slopes leave out spin–orbit coupling, which can change them.", "The remaining notes are on the crystal's structure and ground state.", "r²SCAN can choose the wrong magnetic order, or give one to a crystal that really has none."], "caution": "Some of these results are doubtful; see the notes after them.", "values": {"gap_slope_with_pressure_meV_per_GPa": 1.2, "gap_slope_with_log_volume_eV": -0.1, "least_direct_gap_slope_with_log_volume_eV": -0.21, "log_moment_slope_with_log_volume": 0.06, "hydrostatic_bulk_modulus_GPa": 85.5}, "structure": {"cell": {"a": 5.429, "b": 9.096, "c": 5.359, "beta": 91.46}, "sites": [["Sr", "2a", 0, 0, 0], ["Au", "2b", 0, 0.6715, 0.5], ["Te", "2b", 0, 0.3366, 0.5], ["O", "4c", 0.129, 0.5008, 0.7012], ["O", "4c", 0.1546, 0.2026, 0.725], ["O", "4c", 0.1963, 0.8279, 0.6903]], "relaxed_in": "r²SCAN", "starting_structure": "a calculated one from the Alexandria database"}, "ground_state": {"method": "r²SCAN", "program": "dft", "energy_above_hull_meV_per_atom": 78, "band_gap_eV": 0.91, "band_gap_with_spin_orbit_eV": 0.87, "magnetic_order": "antiferromagnetic"}, "notes_on_the_results": {"notes": ["With 2% less and more volume (steps of 0.02 in ln V), and the shape and atoms relaxed, in the same magnetic order, the pressure changes by +1.79 and −1.63 GPa, which is a bulk modulus of 85.5 GPa. Each 1% of volume changes a by 0.18%, b by 0.14% and c by 0.68%, and the angles too.", "The r²SCAN gap changes by +2 meV when squeezed and by −2 meV when stretched, so dE/d ln V is −0.10 eV and dE/dP is 1.2 meV per GPa.", "The least direct gap changes by +4 meV when squeezed and by −4 meV when stretched, so its dE/d ln V is −0.21 eV and its dE/dP is 2.5 meV per GPa.", "The integral of the spin density's size, which is 0.12 μB per atom, changes by −0.13% when squeezed and by +0.11% when stretched, so d ln m/d ln V is 0.06.", "A slope of under 1 eV in the volume is within the method's error, so even its sign is unsure.", "The remaining notes are on the crystal's structure and ground state.", "Without a U, the gap in r²SCAN of a compound with moments on an open d shell can be several times too narrow."]}, "run_times": {"this_property": ["r²SCAN relaxation in a fixed cell, 11 runs (18 atoms, 144 k-points, spin-polarised): from 46 s (4 steps) to 1.7 min (6 steps) on 16 vCPUs (AMD EPYC), summing to 12 min.", "r²SCAN single point with band energies, 3 runs (18 atoms, 144 k-points, bands at 58 k-points, spin-polarised): 38 to 50 s each on 16 vCPUs (AMD EPYC), summing to 2.1 min.", "Together these used 3.9 vCPU-hours."]}}